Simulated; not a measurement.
{"formula": "Li3TaO4", "space_group": "Pmn2_1", "property": "dielectric response", "method": {"name": "r²SCAN perturbation theory, at 0 K", "program": "dft", "known_error": "In our tests against measurements, in r²SCAN, electronic permittivities under 5, in transition metals' compounds, were typically 10% off (4 crystals), and static ones under 20 were 4% off (85, mostly measured at room temperature)."}, "notes": ["The indices and the reflectance, at normal incidence, hold well below the gap and above the vibrations, and the polarisability is by Clausius and Mossotti's relation. A single permittivity is a mean over directions, and the single index and the reflectance follow from the mean electronic permittivity. The principal indices are listed lowest first, and the birefringence is their spread.", "Tensors have x along a and y in the plane of a and b, and a Born tensor is that of the atom at its site's listed position, with a row for each direction of the field. An element's sites are numbered in the structure's order.", "The listed frequencies are harmonic, at Γ and transverse, with each degenerate set given once. Stability away from Γ wasn't calculated.", "The static permittivity is for a cell that keeps its shape, so it leaves out any part from a piezoelectric strain.", "The values leave out spin–orbit coupling.", "The remaining notes are on the crystal's structure and ground state.", "In a wide-gap oxide of Ti, V, Nb, Ta, Mo or W, the gap in r²SCAN is typically 0 to 15% below the measured edge of absorption, by our tests."], "caution": "The crystal's structure or ground state is in some doubt; see the notes after the results.", "structure": {"cell": {"a": 6.51, "b": 5.605, "c": 4.895}, "sites": [["Li", "2a", 0, 0.187, 0], ["Li", "4b", 0.2456, 0.3397, 0.4984], ["Ta", "2a", 0, 0.8366, 0.5053], ["O", "2a", 0, 0.1542, 0.3977], ["O", "2a", 0, 0.8344, 0.8848], ["O", "4b", 0.2355, 0.6758, 0.3968]], "relaxed_in": "r²SCAN", "starting_structure": "a calculated one from the Alexandria database"}, "values": {"static_permittivity": 6.13, "electronic_permittivity": 2.98, "ionic_permittivity": 3.15, "refractive_index": 1.73, "principal_refractive_indices": [1.7, 1.719, 1.756], "birefringence": 0.057, "reflectance_below_the_gap": 0.071, "electronic_polarisability_Å3_per_formula_unit": 8.47, "static_permittivity_tensor": [[5.74, 0, 0], [0, 5.74, 0], [0, 0, 6.9]], "electronic_permittivity_tensor": [[2.95, 0, 0], [0, 2.89, 0], [0, 0, 3.09]], "born_charges_e": [{"site": "Li1", "mean": 1.06, "tensor": [[1.25, 0, 0], [0, 0.87, -0.04], [0, 0.19, 1.07]]}, {"site": "Li2", "mean": 1.07, "tensor": [[0.96, -0.13, 0.12], [0.13, 1.19, -0.03], [-0.14, 0.1, 1.06]]}, {"site": "Ta", "mean": 3.73, "tensor": [[3.71, 0, 0], [0, 3.37, 0.04], [0, -0.04, 4.13]]}, {"site": "O1", "mean": -1.68, "tensor": [[-1.21, 0, 0], [0, -2.45, 0.4], [0, 0.4, -1.39]]}, {"site": "O2", "mean": -1.76, "tensor": [[-1.17, 0, 0], [0, -1.01, -0.01], [0, 0.01, -3.11]]}, {"site": "O3", "mean": -1.75, "tensor": [[-2.25, 0.72, 0.41], [0.51, -1.58, -0.21], [0.41, -0.18, -1.4]]}], "infrared_active_frequencies_cm-1": [100, 109, 244, 245, 251, 273, 292, 300, 321, 323, 338, 361, 363, 371, 381, 397, 408, 408, 423, 427, 427, 439, 455, 462, 476, 477, 481, 491, 707, 712, 716, 717, 757, 840, 848], "permittivity_that_each_adds": [0.0, 0.0, 0.0, 0.0, 0.01, 0.01, 0.02, 0.0, 0.0, 0.08, 0.03, 0.17, 0.04, 0.01, 0.02, 0.06, 0.79, 0.25, 0.0, 0.12, 0.0, 0.0, 0.01, 0.0, 0.25, 0.51, 0.01, 0.02, 0.27, 0.29, 0.0, 0.0, 0.17, 0.0, 0.0], "other_optical_frequencies_cm-1": [92, 206, 247, 301, 374, 407, 413, 458, 491, 753], "highest_polar_longitudinal_frequency_cm-1": 859}, "ground_state": {"method": "r²SCAN", "program": "dft", "energy_above_hull_meV_per_atom": 42, "magnetic_order": "none"}, "notes_on_the_results": {"notes": ["Of the 3.15 that the ions add to the mean permittivity, 0.79 comes from the vibration at 408 cm⁻¹ (kinetic energy 69% Li and 31% O), 0.51 from that at 477 cm⁻¹ (71% Li and 29% O) and 0.29 from that at 712 cm⁻¹ (88% O and 11% Ta). The lowest vibration that adds 0.1 or more is at 361 cm⁻¹ (74% Li and 26% O), and adds 0.17. The polar vibrations' mean frequency, weighted by what each adds and taken over inverse squares, is 454 cm⁻¹.", "The lowest optical vibration's kinetic energy is 81% Ta and 17% O, and the highest one's 98% O.", "The remaining notes are on the crystal's structure and ground state.", "The crystal lies 42 meV per atom above another structure of this formula, a measured one (COD 2202041) in space group C2/c."]}, "run_times": {"this_property": ["r²SCAN DFPT Γ-point phonons, permittivity and Born charges with their ground state (16 atoms, 48 k-points, further k-points of its own for the field's response): 25 s on 16 vCPUs (Intel Xeon)."]}}